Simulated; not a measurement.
{"material": "amorphous C₆₉H₁₃Si₁₁O₇ at 2.649 g/cm³", "nominal_atomic_percent": {"C": 69.0, "H": 13.0, "O": 7.0, "Si": 11.0}, "how_its_cells_were_made": "Learned potentials (NEPs) cooled 6 melts of about 108 atoms (starting temperature 4000 K) at 35 to 140 K/ps, at the stated density. Of several coolings of each, the amorphous one of lowest energy was annealed by the learned potential PET-MAD. The amorphous ones were 5 from NEP89. VASP, in r²SCAN+rVV10 without spin, then relaxed each glass's atoms at 0 K. Springs hindered gas molecules from forming while it was hot, and O from bonding to C or H. The density is an input. So fast a quench leaves far more dangling bonds than a real film has, and the composition may really crystallise or unmix.", "remarks": ["Some of these results are doubtful; see the notes after them."], "cell": "Number 5 of 5. One cell's values scatter about the glass's.", "atoms_in_the_cell": {"C": 74, "H": 14, "O": 7, "Si": 12}, "structure": {"method": "A learned potential's quench, last relaxed in r²SCAN+rVV10 by our DFT code.", "cubic_cell_side_angstrom": 9.463, "positions_angstrom": {"C": [[5.2, 6.88, 4.27], [1.9, 0.43, 5.06], [5.69, 7.91, 0.75], [8.02, 7.57, 0.7], [5.75, 4.81, 0.35], [4.09, 4.76, 3.62], [7.21, 7.58, 6.85], [3.79, 8.83, 7.16], [0.95, 5.02, 5.25], [5.24, 3.73, 9.19], [0.8, 1.74, 2.24], [2.72, 4.57, 3.66], [6.97, 0.06, 5.42], [6.29, 5.93, 9.05], [7.95, 1.76, 2.93], [0.85, 8.14, 1.06], [7.29, 6.21, 6.76], [5.06, 6.7, 8.43], [7.79, 4.16, 8.02], [4.5, 7.75, 6.41], [4.69, 5.64, 4.64], [2.91, 0.11, 1.39], [5.61, 5.0, 1.72], [6.84, 8.47, 8.04], [5.07, 7.92, 5.17], [2.15, 3.44, 3.04], [4.67, 0.72, 4.57], [1.89, 5.66, 4.26], [9.16, 8.99, 8.6], [9.29, 8.36, 5.83], [4.69, 6.47, 6.97], [7.78, 8.26, 5.65], [2.15, 1.45, 1.8], [4.26, 9.44, 2.18], [0.84, 8.74, 9.27], [2.92, 2.55, 2.25], [6.73, 6.85, 0.82], [4.69, 4.24, 2.43], [6.16, 2.71, 4.17], [4.1, 3.1, 1.77], [1.32, 6.6, 3.16], [9.15, 7.49, 1.52], [1.77, 7.15, 6.98], [4.62, 5.34, 6.09], [5.48, 8.2, 8.78], [6.82, 3.63, 4.95], [9.26, 6.76, 2.85], [8.11, 5.65, 5.62], [2.4, 8.38, 7.47], [4.68, 2.66, 0.53], [5.0, 2.15, 4.75], [2.62, 8.98, 4.03], [0.47, 7.22, 6.28], [1.97, 8.01, 3.13], [6.65, 2.08, 2.93], [3.78, 0.09, 3.59], [7.96, 8.45, 9.04], [1.97, 8.47, 1.86], [5.61, 9.26, 4.98], [3.19, 9.28, 9.41], [0.42, 0.17, 5.35], [4.23, 2.69, 5.75], [5.05, 3.41, 7.8], [7.81, 4.6, 4.55], [5.81, 7.28, 2.97], [8.89, 1.13, 1.97], [0.82, 2.96, 3.04], [7.17, 5.43, 7.93], [6.44, 6.15, 2.15], [2.08, 8.95, 8.66], [4.36, 9.18, 8.55], [5.09, 8.18, 1.91], [4.6, 3.92, 6.56], [9.41, 5.96, 5.8]], "H": [[7.41, 0.78, 4.75], [1.59, 4.64, 6.05], [2.58, 6.3, 4.8], [9.44, 0.22, 4.34], [2.49, 6.63, 6.36], [1.73, 6.18, 2.23], [8.45, 1.99, 3.86], [4.19, 6.47, 9.09], [8.91, 0.05, 2.17], [9.22, 0.04, 7.66], [1.81, 1.33, 4.45], [8.83, 7.43, 3.6], [6.65, 7.93, 3.28], [7.61, 7.53, 4.84]], "O": [[2.89, 1.83, 7.9], [8.38, 4.38, 1.47], [2.68, 6.32, 0.32], [0.64, 3.03, 9.36], [0.25, 5.6, 9.02], [2.33, 4.44, 7.96], [0.88, 2.44, 6.9]], "Si": [[9.1, 1.78, 6.1], [8.03, 5.34, 2.77], [7.77, 1.06, 0.29], [5.67, 1.31, 1.58], [1.8, 5.9, 8.58], [4.55, 1.67, 8.44], [9.43, 3.57, 4.55], [1.7, 2.98, 8.14], [8.95, 4.22, 9.41], [3.28, 1.04, 6.21], [7.01, 0.92, 7.25], [6.83, 3.18, 6.83]]}}, "density": {"method": "It's an input.", "g_per_cm3": 2.65}, "pressure": {"method": "The static pressure at that density, in r²SCAN+rVV10 by our DFT code.", "known_error": "It was within 1.5 GPa of VASP's in 19 films. It depends on the quench, and isn't a prediction of a deposited film's stress.", "gpa": 6.7}, "thermal_conductivity": {"method": "Calculated by the harmonic theory of Allen and Feldman, in r²SCAN+rVV10 without spin, by our plane-wave PAW DFT code. That relaxed the cell's atoms again at its volume, to 0.003 eV/Å, and found its force constants by perturbation theory, at 500 eV and the k-point (¼, ¼, ¼). They were interpolated to 4×4×4 wavevectors. The long-ranged forces of the Born charges are left out in this cell, where the filled and empty levels at that k-point, which may be a defect's, lie within 0.5 eV, and the levels there are smeared by 0.05 eV. A mode's diffusivity sums its couplings to the others by the heat flux, and we gave that sum's delta function a Gaussian's standard deviation of 2.4 meV, which is four spacings of the lower half of the modes. The modes have Bose–Einstein statistics, and the structure is frozen at every temperature. Anharmonicity, the long free paths of sound waves, any electrons' heat and a film's interfaces are left out.", "known_error": "It failed its check, and can read far too low. For 17 films of silicon nitride, silicon and carbon at room temperature, it gave a median 0.7 of the measured value, and 0.4 to 1.0 for eight in ten. It told them apart no better than one constant does. Hydrogenated silicon came out at a third of the measured value, and a bulk diamond-like carbon at under a tenth. Three carbon films read 0.8 to 1.5 at room temperature, and 0.4 to 0.9 at 100 K.", "cautions": ["Some of these results are doubtful; see the notes after them."], "at_300_k_w_per_m_k": 1.36, "along_x_y_and_z_at_300_k_w_per_m_k": [1.43, 1.31, 1.35], "by_temperature_w_per_m_k": {"100 K": 0.407, "150 K": 0.698, "200 K": 0.961, "250 K": 1.18, "300 K": 1.36, "400 K": 1.62, "500 K": 1.78, "600 K": 1.89}, "notes_on_the_results": {"cautions": ["In this cell, halving or doubling the Gaussian changes the value at 100 K by 19%."]}}, "notes_on_the_results": {"remarks": ["1 of the 6 melts ended with crystallites or stacked layers, and is left out."]}, "run_times": ["r²SCAN+rVV10 relaxation, perturbation theory and Allen–Feldman sums in our DFT code (107 atoms): 414 s on 16 vCPUs (AMD EPYC)."]}